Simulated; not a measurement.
{"formula": "C19H14ClCuN3O", "space_group": "P-1", "property": "relaxed structure and formation energy", "method": {"name": "r²SCAN+rVV10", "program": "dft", "known_error": "On molecular and organic crystals with hydrogen in our tests, none with a Hubbard U, it put 14 formation energies 0.1 eV per atom below their measured enthalpies, and made volumes 5% too small, on average. Its competing phases and elements may have used any of our builds. Put on one zero, their energies agreed within 0.13 meV per atom in nine of ten, but about one magnetic run in fifty ended in another state."}, "notes": ["The hull is built from a list of measured and predicted phases of these elements, in the same method. Most of those were relaxed by a learned potential and then loosely by DFT, which in a few left the potential's cell as it was.", "In our tests the cohesive energies of 22 transition metals missed by 0.4 eV per atom on average, and a compound carries its elements' errors in proportion.", "The formation energy leaves out zero-point energy, which matters with so much hydrogen.", "The cohesive energy is relative to free atoms, and not to free molecules.", "An organic compound can lie far above the hull and still keep, since its bonds change only over high barriers.", "The groups are judged by their atoms' distances, and leave out bonds to metals.", "A label such as N1 counts that element's sites, in the structure's order.", "The formation energy is relative to N₂ molecules, H₂ molecules, fcc Cu, graphite, O₂ molecules and Cl₂ molecules.", "Our list of phases has no other structure of this formula, so none was compared.", "r²SCAN binds monovalent Cu in oxides too weakly against divalent Cu and the metal, by about 0.1 eV for each Cu atom in our test against measurement. So it makes Cu₂O unstable against CuO and Cu, though the real one is stable. r²SCAN binds monovalent Cu in halides too weakly against divalent Cu and the metal, by 0.3 to 0.5 eV for each Cu atom in our tests against measurement. So it makes the real CuCl, CuBr and CuI unstable, and halides with less Cu too stable.", "Without a U, the gap in r²SCAN+rVV10 of a compound with moments on an open d shell can be several times too narrow.", "r²SCAN+rVV10 can choose the wrong magnetic order, or give one to a crystal that really has none."], "caution": "Some of these results are doubtful; see the notes after them.", "structure": {"cell": {"a": 7.057, "b": 10.104, "c": 12.268, "alpha": 101, "beta": 93.75, "gamma": 107.52}, "sites": [["N", "2i", 0.1263, 0.0499, 0.3375], ["N", "2i", 0.1596, 0.0209, 0.798], ["N", "2i", 0.2011, 0.1232, 0.266], ["H", "2i", 0.0587, 0.6622, 0.3647], ["H", "2i", 0.115, 0.4263, 0.1986], ["H", "2i", 0.11, 0.6257, 0.1076], ["H", "2i", 0.1017, 0.1316, 0.5593], ["H", "2i", 0.1529, 0.4683, 0.4268], ["H", "2i", 0.2066, 0.3317, 0.9387], ["H", "2i", 0.2007, 0.7306, 0.7587], ["H", "2i", 0.2346, 0.9136, 0.4625], ["H", "2i", 0.3801, 0.7529, 0.1942], ["H", "2i", 0.4138, 0.0817, 0.912], ["H", "2i", 0.4106, 0.5244, 0.5899], ["H", "2i", 0.4564, 0.2775, 0.6284], ["H", "2i", 0.4938, 0.969, 0.624], ["H", "2i", 0.474, 0.5059, 0.0992], ["Cu", "2i", 0.0391, 0.098, 0.1244], ["C", "2i", 0.0269, 0.4423, 0.8713], ["C", "2i", 0.0248, 0.5539, 0.8204], ["C", "2i", 0.0702, 0.0325, 0.7002], ["C", "2i", 0.1741, 0.687, 0.4352], ["C", "2i", 0.1751, 0.1254, 0.6375], ["C", "2i", 0.2063, 0.4186, 0.8988], ["C", "2i", 0.202, 0.6423, 0.7965], ["C", "2i", 0.2271, 0.5781, 0.47], ["C", "2i", 0.2716, 0.8278, 0.4905], ["C", "2i", 0.3515, 0.097, 0.834], ["C", "2i", 0.3727, 0.2051, 0.676], ["C", "2i", 0.3723, 0.6096, 0.5616], ["C", "2i", 0.386, 0.2165, 0.2807], ["C", "2i", 0.3843, 0.5091, 0.8779], ["C", "2i", 0.384, 0.6213, 0.8265], ["C", "2i", 0.4209, 0.2808, 0.1859], ["C", "2i", 0.419, 0.8595, 0.5808], ["C", "2i", 0.464, 0.1897, 0.7749], ["C", "2i", 0.4687, 0.7507, 0.6187], ["O", "2i", 0.2784, 0.2538, 0.1076], ["Cl", "2i", 0.1622, 0.8985, 0.0249]], "relaxed_in": "r²SCAN+rVV10", "before_relaxation": {"source": "a measured one from the Crystallography Open Database", "space_group": "P-1", "cell": {"a": 7.18, "b": 10.28, "c": 12.379, "alpha": 99.21, "beta": 95.43, "gamma": 108.17}, "sites": [["N", "2i", 0.1241, 0.054, 0.3381], ["N", "2i", 0.1595, 0.0184, 0.8008], ["N", "2i", 0.1975, 0.1249, 0.2651], ["H", "2i", 0.0769, 0.6661, 0.3766], ["H", "2i", 0.0816, 0.4187, 0.1972], ["H", "2i", 0.0872, 0.6082, 0.1178], ["H", "2i", 0.1164, 0.1255, 0.5711], ["H", "2i", 0.1718, 0.4899, 0.4338], ["H", "2i", 0.2022, 0.3435, 0.9232], ["H", "2i", 0.2133, 0.7252, 0.7645], ["H", "2i", 0.2368, 0.8965, 0.4661], ["H", "2i", 0.4061, 0.7633, 0.1946], ["H", "2i", 0.4097, 0.0875, 0.9061], ["H", "2i", 0.4145, 0.5411, 0.5867], ["H", "2i", 0.4449, 0.26, 0.6377], ["H", "2i", 0.483, 0.9493, 0.6168], ["H", "2i", 0.4996, 0.5063, 0.1049], ["Cu", "2i", 0.0364, 0.1001, 0.1221], ["C", "2i", 0.0322, 0.4496, 0.8677], ["C", "2i", 0.0356, 0.5633, 0.8202], ["C", "2i", 0.0735, 0.0292, 0.7019], ["C", "2i", 0.1774, 0.6873, 0.4364], ["C", "2i", 0.1776, 0.119, 0.6387], ["C", "2i", 0.2053, 0.4217, 0.8936], ["C", "2i", 0.2121, 0.6504, 0.7982], ["C", "2i", 0.2326, 0.5819, 0.4715], ["C", "2i", 0.2721, 0.8252, 0.4905], ["C", "2i", 0.3507, 0.0952, 0.8383], ["C", "2i", 0.373, 0.1983, 0.6781], ["C", "2i", 0.379, 0.6127, 0.563], ["C", "2i", 0.3811, 0.2165, 0.2798], ["C", "2i", 0.3832, 0.5105, 0.8752], ["C", "2i", 0.3885, 0.6249, 0.8272], ["C", "2i", 0.4159, 0.2791, 0.1845], ["C", "2i", 0.4193, 0.8567, 0.5811], ["C", "2i", 0.4614, 0.1853, 0.7786], ["C", "2i", 0.4725, 0.7506, 0.6191], ["O", "2i", 0.2758, 0.2528, 0.1052], ["Cl", "2i", 0.1598, 0.9012, 0.0304]]}}, "values": {"formation_energy_eV_per_atom": -0.028, "energy_above_hull_meV_per_atom": 256, "cohesive_energy_eV_per_atom": 5.2, "band_gap_eV": 1.43, "gap_is_direct": false, "least_direct_gap_eV": 1.52, "density_g_per_cm3": 1.63, "volume_Å3_per_atom": 10.41, "magnetic_order": "ferromagnetic", "kind_of_order_is_decided_in_this_method": false, "net_moment_μB_per_formula_unit": 1.0, "covalent_groups_of_non_metals_per_formula_unit": {"C19H14N3O": 1}, "dimensions_of_bonding": 0, "is_polar": false, "nearest_neighbours_Å": {"H–C": 1.08, "C–O": 1.27, "N–N": 1.29, "N–C": 1.34, "C–C": 1.38, "N–Cu": 1.95, "Cu–Cl": 2.26}, "neighbours": {"N1": "1 N at 1.29 Å and 1 C at 1.38 Å (N–N–C 111°)", "N2": "2 C at 1.34 and 1.36 Å (120° apart) and 1 Cu at 1.98 Å", "N3": "1 N at 1.29 Å, 1 C at 1.34 Å (N–N–C 125°) and 1 Cu at 1.95 Å", "H1, H2, H3, H4, H5, H6, H7, H8, H9, H10, H11, H12, H13 and H14": "1 C at 1.08 Å", "Cu": "2 N at 1.95 and 1.98 Å, 1 O at 1.99 Å and 2 Cl at 2.26 and 2.56 Å [CuN₂OCl₂ square pyramid]", "C1, C2, C4, C5, C6, C7, C8, C9, C11, C12, C14, C17 and C18": "1 H at 1.08 Å and 2 C at 1.38 to 1.40 Å (C–C–C 119 to 121°)", "C3": "2 N at 1.36 and 1.38 Å and 1 C at 1.40 Å", "C10": "1 H at 1.08 Å, 1 N at 1.34 Å and 1 C at 1.39 Å (N–C–C 122°)", "C13": "1 N at 1.34 Å and 2 C at 1.44 and 1.47 Å", "C15 and C19": "3 C at 1.40 to 1.47 Å", "C16": "1 O at 1.27 Å and 2 C at 1.44 and 1.47 Å", "O": "1 C at 1.27 Å and 1 Cu at 1.99 Å (C–O–Cu 112°)", "Cl": "2 Cu at 2.26 and 2.56 Å (84° apart)"}, "shortest_distances_of_other_pairs_Å": {"Cu–C": 2.73, "Cu–Cu": 3.22}, "lowest_mixture_of_other_formulas": [{"formula": "C", "share_of_atoms": 0.474}, {"formula": "NH3·H2O", "space_group": "Pbca", "share_of_atoms": 0.179, "formation_energy_eV_per_atom": -0.675}, {"formula": "NH4Cl", "space_group": "P-43m", "share_of_atoms": 0.154, "formation_energy_eV_per_atom": -0.706, "structure_is_from": "the Materials Project"}, {"formula": "NH3", "space_group": "P2_13", "share_of_atoms": 0.103, "formation_energy_eV_per_atom": -0.365, "structure_is_from": "the Materials Project"}, {"formula": "CH4", "space_group": "I-43m", "share_of_atoms": 0.064, "formation_energy_eV_per_atom": -0.258, "structure_is_from": "the Materials Project"}, {"formula": "Cu", "share_of_atoms": 0.026}], "energy_above_that_mixture_meV_per_atom": 256}, "measured": ["Measured at 150 K: a = 7.180 Å, b = 10.280 Å, c = 12.379 Å, α = 99.21°, β = 95.43° and γ = 108.17° (Patra et al., New J. Chem., 2016; COD 7055348). The relaxed volume is 4.1% smaller. In the measured cell, the relaxed fractional coordinates put every atom but H within 0.11 Å of its measured place, and every H within 0.27 Å. A measured place of H is often rough, above all where it was found with X-rays, which hardly see H and put it too near the atom that it is bonded to."], "notes_on_the_results": {"notes": ["DFT reaches this structure both by itself and after a learned potential has taken the relaxation's first steps. No distortion of lower symmetry was looked for, except any that an order of spins or orbitals brings, so the crystal may be unstable against one.", "Another state ties with parallel spins, which are shown by convention.", "The lowest orders that were compared lie within 1 meV per magnetic atom of each other, so in this method the crystal would order only below about 10 K, if at all, unless other pairs of spins couple more strongly.", "Through its 2 N, 1 O and 2 Cl, Cu shares an edge with 1 Cu. That count leaves out C.", "The strongest bonds, judged by their lengths, form separate Cu₂C₃₈O₂N₆H₂₈Cl₂ groups, and the shortest contact between those is H–H at 2.04 Å. Between atoms other than H it is C–C at 3.24 Å.", "The magnetic order is undecided, since the lowest states are too close to rank with confidence.", "The gap depends on the order: in r²SCAN+rVV10 and on the same k-points, another state, with opposed spins and no net moment, has a gap that is 0.06 eV wider.", "The band gap runs from the top of the valence bands at the zone-boundary point k = (0.5, −0.5, 0.5) in the majority spin to the bottom of the conduction bands at the zone-boundary point k = (0, 0, 0.5) in the other. The least direct gap within one spin lies at the zone-boundary point k = (0.5, −0.5, 0.5). Here k is in the reciprocal axes of the conventional cell."]}, "run_times": {"relaxation_and_ground_state": ["The learned potential PET-MAD, first guess at the structure, which DFT may not use (78 atoms): 43 s on 4 vCPUs (AMD EPYC).", "r²SCAN+rVV10 single point, 24 runs: from 7 s (78 atoms, 12 k-points, light settings) to 52 s (156 atoms, 6 k-points, spin-polarised, light settings) on 16 vCPUs, summing to 8.2 min.", "r²SCAN+rVV10 relaxation, 6 runs (spin-polarised): from 15 s (78 atoms, 18 k-points, 2 steps) to 3.6 min (156 atoms, 32 k-points, 2 steps) on 16 vCPUs, summing to 13 min.", "r²SCAN+rVV10 single point with band energies, 2 runs (78 atoms, 64 k-points, spin-polarised): 1.8 min (bands at 36 k-points) and 2.5 min (bands at 68 k-points) on 16 vCPUs (Intel Xeon).", "Together these used 6.9 vCPU-hours."]}}